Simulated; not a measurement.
{"formula": "Cr3IrN", "space_group": "Pm-3m", "property": "optical response and colour of a metal", "method": {"name": "r²SCAN", "program": "dft", "known_error": "In our tests on 21 metals, its reflectance near 633 nm missed the measured one by 4 percentage points in the median, but by 19 to 28 in copper, TiN and AuAl₂, and in an earlier test by 38 in VN."}, "notes": ["The spectrum is that of independent particles, without local fields or spin–orbit coupling. The free electrons' damping isn't calculated, but taken as 0.1 eV. The transitions between bands are smeared by 0.1 eV, and their lifetimes, which would smooth peaks and dips, are left out.", "A reflectance is a flat surface's at normal incidence, and the colour is that of its mirror reflection in daylight. They and ε are means over polarisations. The film is free-standing and has that mean ε, and the sunlight is AM1.5G. The sphere is far smaller than the wavelength, and a value for a range is a mean over photon energy. The dip is the lowest clear local minimum from 390 to 750 nm, and its place is only rough.", "These are the figures of the magnetic order that is given, and can change much with that order. The plasma energy and colour can be far off if the moments are false. Its magnetic order, with its orbitals, has less symmetry than the structure, and so adds to any difference between polarisations. Domains, or warmth, would average that part out.", "The lowest plasmon is taken as the first energy at which ε₁ rises through zero with an ε₂ under 2, or under 5 if that zero is sharp. The strongest peak of energy loss can lie far higher. Over 8 eV ε₁ often grazes zero, so the plasmon can be many eV wide, and another zero could have counted. Its energy hasn't been tested against measurement.", "The remaining notes are on the crystal's structure and ground state.", "r²SCAN can give a metal moments that are too large, or that the real one lacks, and can choose the wrong order.", "r²SCAN puts the magnetic metals Cr, Fe and Co too low in energy beside many of their compounds, so this crystal's energy above the hull may be too high."], "caution": "The crystal's structure or ground state is in some doubt; see the notes after the results.", "values": {"unscreened_plasma_energy_of_free_electrons_eV": 4.78, "polarisation_of_plasmon_and_onset": "in the direction in which the crystal conducts best", "lowest_plasmon_eV": 11.63, "interband_onset_eV": null, "reflectance_percent": {"450 nm": 57, "550 nm": 57, "633 nm": 53, "650 nm": 53}, "permittivity_at_633_nm": {"ε1": 5.5, "ε2": 24}, "dip_in_reflectance": {"wavelength_nm": 630, "reflectance_percent": 53}, "interband_ε2": {"0.5 eV": 44, "0.75 eV": 53, "1 eV": 38, "1.25 eV": 33, "1.5 eV": 30, "2 eV": 24, "3 eV": 20, "5 eV": 8.3}, "colour_CIELAB": {"L*": 80, "a*": -2, "b*": -1, "C*": 3}, "sunlight_absorbed_by_an_opaque_piece_percent": 39, "daylight_through_a_10_nm_film_percent": 16, "width_of_hyperbolic_range_eV": null, "absorption_of_a_small_sphere_in_water_um2_per_um3": {"400 to 700 nm": 11, "700 to 1350 nm": 4.5}, "mean_interband_ε2_from_800_to_2500_nm": 41}, "structure": {"cell": {"a": 3.879}, "sites": [["Cr", "3c", 0, 0.5, 0.5], ["Ir", "1a", 0, 0, 0], ["N", "1b", 0.5, 0.5, 0.5]], "relaxed_in": "r²SCAN", "starting_structure": "a calculated one from the Materials Project"}, "ground_state": {"method": "r²SCAN", "program": "dft", "energy_above_hull_meV_per_atom": 94, "magnetic_order": "ferrimagnetic"}, "notes_on_the_results": {"notes": ["The free electrons' plasma energy is 4.78 eV (5.6 along c, 4.3 along b and 4.3 along a). The plasmon is given for light polarised in the direction in which the crystal conducts best. That polarisation's ε₁ first rises through zero at 1.80 eV, but with an ε₂ of 19 that is too damped to count as a plasmon. The lowest zero that is sharp, or has little loss, is the plasmon at 11.63 eV.", "Up to 8 eV, the mean ε₂ of the transitions between bands has a local peak of 55 at 0.7 eV. For light polarised in the direction in which the crystal conducts best, the ε₂ of the transitions between bands is already over 1 at 0.3 eV, the lowest energy that is looked at, so no onset is given. A clear window, in which it stays under 1 just above the plasmon, is looked for only where the plasmon lies under 5 eV.", "At 633 nm, depending on the polarisation, the reflectance runs from 49 to 55%, a contrast of 7 points by the unrounded values.", "The absorption of a small sphere of it in water has no strong, clear peak between 0.5 and 5 eV, but rises to 61 μm² per μm³ by 5 eV. The sphere's plasmon needs ε₁ near −3.5 and a small ε₂.", "From 1.06 eV to 1.79 eV, ε₁ is negative for one polarisation and positive for another. But to count as hyperbolic it has to be larger in size than ε₂ in both, and no such range is 0.05 eV wide. Within that stretch it comes nearest at 1.28 eV, where ε is −13 + 34i along c and 7.2 + 34i along b.", "The order of its spins splits polarisations that the structure makes alike, so its contrast between polarisations and any hyperbolic range may owe something to that order, and aren't given as values.", "The remaining notes are on the crystal's structure and ground state.", "In its magnetic order, a distortion strains the crystal by up to 0.2%, which is averaged out in the structure that is given."]}, "run_times": {"this_property": ["r²SCAN single point with independent-particle optics (5 atoms, 1,458 k-points, 40 empty bands, spin-polarised): 8.0 min on 4 vCPUs (AMD EPYC)."]}}